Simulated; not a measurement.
{"formula": "La2Cu3AgAs4", "space_group": "P-4m2", "property": "optical response and colour of a metal", "method": {"name": "r²SCAN", "program": "dft", "known_error": "In our tests on 21 metals, its reflectance near 633 nm missed the measured one by 4 percentage points in the median, but by 19 to 28 in copper, TiN and AuAl₂, and in an earlier test by 38 in VN."}, "notes": ["The spectrum is that of independent particles, without local fields or spin–orbit coupling. The free electrons' damping isn't calculated, but taken as 0.1 eV. The transitions between bands are smeared by 0.1 eV, and their lifetimes, which would smooth peaks and dips, are left out.", "A reflectance is a flat surface's at normal incidence, and the colour is that of its mirror reflection in daylight. They and ε are means over polarisations. The film is free-standing and has that mean ε, and the sunlight is AM1.5G. The sphere is far smaller than the wavelength, and a value for a range is a mean over photon energy.", "r²SCAN puts the filled d bands of Cu too high, so any transitions from them begin too low, in a true metal by some tenths of an eV. r²SCAN misplaces the f levels of La, so the transitions from or to them are unreliable.", "The lowest plasmon is taken as the first energy at which ε₁ rises through zero with an ε₂ under 2, or under 5 if that zero is sharp. The strongest peak of energy loss can lie far higher. Over 8 eV ε₁ often grazes zero, so the plasmon can be many eV wide, and another zero could have counted. Its energy hasn't been tested against measurement."], "structure": {"cell": {"a": 4.419, "c": 9.885}, "sites": [["La", "2g", 0, 0.5, 0.2617], ["Cu", "1a", 0, 0, 0], ["Cu", "2g", 0, 0.5, 0.6131], ["Ag", "1b", 0.5, 0.5, 0], ["As", "1c", 0.5, 0.5, 0.5], ["As", "1d", 0, 0, 0.5], ["As", "2g", 0, 0.5, 0.8541]], "relaxed_in": "r²SCAN", "starting_structure": "a calculated one from the Alexandria database"}, "values": {"unscreened_plasma_energy_of_free_electrons_eV": 3.94, "least_unscreened_plasma_energy_over_polarisations_eV": 0.89, "polarisation_of_plasmon_and_onset": "across c", "lowest_plasmon_eV": 14.1, "interband_onset_eV": null, "reflectance_percent": {"450 nm": 52, "550 nm": 50, "633 nm": 51, "650 nm": 50}, "permittivity_at_633_nm": {"ε1": 7.5, "ε2": 22}, "interband_ε2": {"0.5 eV": 23, "0.75 eV": 13, "1 eV": 14, "1.25 eV": 14, "1.5 eV": 15, "2 eV": 21, "3 eV": 15, "5 eV": 7.9}, "colour_CIELAB": {"L*": 76, "a*": 1, "b*": -1, "C*": 1}, "sunlight_absorbed_by_an_opaque_piece_percent": 48, "daylight_through_a_10_nm_film_percent": 22, "width_of_hyperbolic_range_eV": 0.55, "absorption_of_a_small_sphere_in_water_um2_per_um3": {"400 to 700 nm": 13, "700 to 1350 nm": 6.2}, "mean_interband_ε2_from_800_to_2500_nm": 15}, "ground_state": {"method": "r²SCAN", "program": "dft", "energy_above_hull_meV_per_atom": 78, "magnetic_order": "none"}, "notes_on_the_results": {"notes": ["The free electrons' plasma energy is 3.94 eV (4.8 across c and 0.9 along c). The plasmon is given for light polarised across c, where the crystal conducts best. That polarisation's ε₁ first rises through zero at 1.26 eV, but with an ε₂ of 14 that is too damped to count as a plasmon. The lowest zero that is sharp, or has little loss, is the plasmon at 14.10 eV.", "Up to 8 eV, the mean ε₂ of the transitions between bands has a local peak of 22 at 1.9 eV. For light polarised across c, the ε₂ of the transitions between bands is already over 1 at 0.3 eV, the lowest energy that is looked at, so no onset is given. A clear window, in which it stays under 1 just above the plasmon, is looked for only where the plasmon lies under 5 eV.", "At 633 nm, depending on the polarisation, it reflects 48% across c and 55% along c, a contrast of 7 points.", "Between 0.5 and 5 eV, a small sphere of it in water absorbs with its most prominent peak at 1.40 eV, where its cross-section for each volume is 7.5 μm² per μm³ and ε is 2.1 + 12i for the polarisation that absorbs most. By 5 eV that cross-section has risen further, to 60. The sphere's plasmon needs ε₁ near −3.5 and a small ε₂.", "From 0.3 eV, the lowest energy that is looked at, to 0.85 eV the crystal is hyperbolic: ε₁ is negative for one polarisation and positive for another, and in both larger in size than ε₂. The loss matters least at 0.30 eV, where ε is −208 + 107i across c and 19 + 8.4i along c. Its upper end is set by the negative ε₁, and just beyond it ε is −17 + 17i across c."]}, "run_times": {"this_property": ["r²SCAN single point with independent-particle optics (10 atoms, 294 k-points, 147-point k-mesh for the optics, 161 bands, k·p interpolation between the k-points): 2.5 min on 4 vCPUs (Intel Xeon)."]}}